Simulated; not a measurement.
{"step": "Al(C2H5)3F* → Al(C2H5)3* + F*", "face": "RuAl(110)", "about": "Part of a network of reactions for the thermal atomic layer deposition of RuAl on itself. The slab was cut from the crystal at rev-vdW-DF2's lattice (a = 2.993 Å), and is 6.3 Å thick, with its lowest 50% of atoms held and Al and Ru outermost. In rev-vdW-DF2 its surface energy is 42% above that of the lowest face that was tried, (100), at chemical potentials midway between those of the film's equilibria with its two neighbouring solids. In rev-vdW-DF2's tests of this slab with Cl, CO and an adatom, a finer k-mesh than the energies' moved an energy of adsorption by up to 0.007 eV (0.4%), a wider cell (where the site was the same) by 0.01 eV (0.6%), and more held layers by 0.05 eV (2.7%), where the percentages are of those energies' mean size. The clean slab has no moment in rev-vdW-DF2, but r²SCAN+rVV10 has a magnetic state that is 1 meV an atom lower, which isn't used.", "method": "Plane-wave PAW DFT in our DFT code. rev-vdW-DF2 made the structures and vibrations, from starts that learned potentials proposed, and r²SCAN+rVV10, optB88-vdW and RPBE are single points on those structures. optB88-vdW is close kin to rev-vdW-DF2, so their agreement shows little, and RPBE has no dispersion, so it binds large fragments too weakly. A star marks what is adsorbed. Each fragment is alone in its cell on a clean face, where a film that grows is crowded and rough. Energies are electronic, with no zero-point energy unless they say so. The slab is Al32Ru32, with its lowest 32 atoms held, in a cell of 1.01 nm² by 25 Å, with a dipole correction. Its k-mesh is 2×2 shifted for structures and 3×3 for energies, which are extrapolated from a Gaussian smearing of 0.2 eV. Each energy had a search for lower electronic states. rev-vdW-DF2's also tested for a magnet, and the other methods have spin only where it found one. Wavenumbers are with the slab held still, so by the reduced mass the stretch of a bond to one of its atoms is too low, by up to about half where that atom is much the lighter. Reactants and products are each at their lowest found, and apart, from runs that aren't among those timed here. For a metal complex that any cycle doses, a whole silane, H2, O2, O3 and N2O, that is only among the forms in which it lands from the gas. Atoms count as bonded within 1.22 times the sum of their covalent radii plus 0.1 Å, and hollows of different stacking aren't told apart.", "search": "The learned potential PET-MAD began 18 scans and 40 guesses with the bonds half made, and refined the lowest, which it also tried at 24 other places. Another learned potential climbed from 32 copies of the lowest tops. DFT tried 2 of the lowest paths, and a lower one may exist. Moves between sites and conformers are taken to be faster than the step. One calculator jumped between all these structures, which is the likely cause of any warning on its trajectory's energy.", "known_errors": ["Against 15 barriers of small molecules on Ru, Rh, Ir and NiAl, derived from measurements (three are those of functionals that match molecular beams, one of them RPBE), the mean absolute error was 0.41 eV (46% of the mean size) in rev-vdW-DF2, 0.50 (55%) in r²SCAN+rVV10, 0.35 (39%) in optB88-vdW and 0.16 (18%) in RPBE. On average rev-vdW-DF2 put the 7 from the gas 0.56 eV (77%) too low, the 5 splittings on the surface 0.29 eV (31%) too low and the 3 recombinations 0.28 eV (22%) too high. In rev-vdW-DF2, 29 differences between them of over 0.2 eV (0.87 on average) were 58% off, and 86% had the right sign. So rev-vdW-DF2 missed our pass mark (0.2 eV and 25%, with differences under 50% off and 85% right in sign). RPBE met it. Trends between faces are barely tested. No measured case had a halogen, a precursor or a large ligand, or was on Mo or a silicide.", "In all 26 whole reactions that were checked against tabulated enthalpies (of metal halides, carbonyls and RuO₄), all four methods put the way from the gaseous precursor to the film too far uphill, by a mean 1.6 to 1.9 eV a molecule (47% to 57% of the mean size). Their spread doesn't show this error, and how it's shared among the steps is unknown.", "A random 162 steps were searched again on PET-MAD alone, about three times as hard and from another seed. In rev-vdW-DF2 its top was over 0.1 eV lower (about 14% of a typical barrier) in 24, and that much higher in 11. Only 10 of the lower ones were converged saddles that lead to the products, and those were at most 0.5 eV lower.", "As a test of the program alone, VASP made r²SCAN+rVV10 single points on the same structures for 1099 steps of smaller fragments without spin. Its barriers differed from our DFT code's by a mean 0.004 eV (0.6% of their mean size), and by at most 0.03."], "outcome": "The top is a saddle that was converged on DFT's forces, with a negative curvature along its mode. DFT relaxations from its two sides gave the structures before and after it. Those could stop at 0.05 eV/Å, so either may be a shelf and no true minimum.", "top_above_the_reactants_eV": {"rev-vdW-DF2": 0.28, "r²SCAN+rVV10": 0.31, "optB88-vdW": 0.25, "RPBE": 0.21, "range": "0.10 eV, 38% of their mean size (0.06 eV without RPBE)"}, "reaction_energy_eV": {"rev-vdW-DF2": 0.26, "r²SCAN+rVV10": 0.36, "optB88-vdW": 0.18, "RPBE": 0.15, "range": "0.21 eV, 88% of their mean size (0.18 eV without RPBE)", "signs": "agree"}, "rates": {"about": "By transition-state theory, at kT/h over the highest in free energy of the top and the two sides, with no tunnelling, diffusion or count of equivalent paths. Where two fragments meet, a constant is per site, and is to be multiplied by both coverages. The adsorbate's atoms vibrate harmonically on a rigid slab, with imaginary modes and those under 50 cm⁻¹ raised to that, which understates the entropy of what is loosely bound.", "°C": [200, 300, 400], "forward": {"rev-vdW-DF2_zero_point_change_to_the_top_eV": 0.01, "rev-vdW-DF2_prefactor_over_the_top_at_300_°C_per_s": "5.7e+12", "log10_rate_constant_per_s": {"rev-vdW-DF2": [9.6, 10.2, 10.6], "r²SCAN+rVV10": [9.3, 9.9, 10.3], "optB88-vdW": [9.9, 10.4, 10.8], "RPBE": [10.4, 10.8, 11.1], "range": [1.1, 0.9, 0.8], "range_without_RPBE": [0.6, 0.5, 0.5]}}, "backward": {"rev-vdW-DF2_zero_point_change_to_the_top_eV": 0.05, "rev-vdW-DF2_prefactor_over_the_top_at_300_°C_per_s": "1.6e+12", "log10_rate_constant_per_s": {"rev-vdW-DF2": [11.5, 11.6, 11.7], "r²SCAN+rVV10": [12.2, 12.1, 12.1], "optB88-vdW": [11.0, 11.2, 11.3], "RPBE": [11.1, 11.3, 11.4], "range": [1.2, 0.9, 0.8], "range_without_RPBE": [1.2, 0.9, 0.8]}}}, "in_rev-vdW-DF2": {"apart": {"Al(C2H5)3F*": "Al to 1 Al and 2 Ru; C to 1 Ru (×2); H to 1 Ru (×2)", "Al(C2H5)3*": "Al to 1 Al and 2 Ru; C to 1 Ru", "F*": "F to 2 Al"}, "along_the_path": {"before": {"eV_against_the_top_on_the_structures_mesh": -0.28, "parting_Al1–F23_Å": 1.85, "bonded": "Al to 2 Al and 2 Ru; C to 1 Ru (×2); H to 1 Ru (×2); F to 1 Al"}, "top": {"eV_against_the_top_on_the_structures_mesh": 0.0, "parting_Al1–F23_Å": 2.64, "bonded": "Al to 2 Al and 2 Ru; C to 1 Ru (×2); H to 1 Ru; F to 1 Al"}, "after": {"eV_against_the_top_on_the_structures_mesh": -0.21, "parting_Al1–F23_Å": 3.58, "bonded": "Al to 1 Al and 2 Ru; C to 1 Ru (×2); F to 1 Al"}}, "at_the_top": {"bonds_to_the_slab_Å": {"Al1–Ru(s)": [2.48, 2.48], "Al1–Al(s)": [2.79, 2.93], "C2–Ru(s)": [2.28], "C9–Ru(s)": [2.28], "H13–Ru(s)": [1.98], "F23–Al(s)": [1.78]}, "own_bonds_Å": {"Al1–C2": 2.43, "C2–C5": 1.53, "Al1–C9": 2.44, "C9–C12": 1.53, "C12–H13": 1.14, "Al1–C16": 1.99, "C16–C19": 1.54}, "bader_charge_e": -0.43, "bader_charges_e": {"Al1": 2.01, "C2": -0.3, "C5": 0.02, "C9": -0.3, "C12": 0.01, "C16": -0.64, "C19": 0.03, "F23": -0.89}, "work_function_eV": {"clean": 4.91, "with_it": 4.31}, "d_band_centre_of_the_bonded_atoms_when_clean_eV": -0.83, "largest_move_of_a_slab_atom_Å": 0.2, "wavenumbers_cm-1": "108i 45 60 75 100 103 126 143 146 166 189 203 233 233 243 244 273 304 331 349 393 410 442 577 596 624 640 887 894 902 936 954 959 980 982 985 1167 1175 1176 1214 1232 1254 1304 1314 1357 1377 1381 1392 1405 1419 1429 1440 1447 1461 2504 2555 2750 2756 2837 2880 2881 2890 2900 2904 2940 2951 2986 3009 3023", "structure_Å": "Al1 0.00 0.00 2.02; C2 -0.53 -2.36 2.19; H3 -0.12 -1.79 3.06; H4 0.24 -3.16 2.17; C5 -1.84 -2.97 2.68; H6 -2.26 -3.77 1.99; H7 -1.72 -3.52 3.64; H8 -2.63 -2.22 2.82; C9 2.01 1.37 2.22; H10 1.52 0.89 3.11; H11 2.97 0.83 2.24; C12 2.25 2.82 2.64; H13 2.96 3.38 1.95; H14 1.33 3.41 2.73; H15 2.80 2.89 3.60; C16 -0.94 0.53 3.69; H17 -1.82 -0.13 3.76; H18 -0.33 0.30 4.58; C19 -1.39 2.00 3.73; H20 -2.02 2.25 2.86; H21 -0.54 2.69 3.73; H22 -1.99 2.22 4.63; F23 2.17 -1.50 1.90; Al(s) 1.86 -1.29 0.16; Al(s) -1.52 1.09 -0.06; Ru(s) 1.09 1.20 0.14; Ru(s) -0.75 -1.41 0.13; Ru(s) 2.76 3.51 -0.02"}}, "notes": ["In r²SCAN+rVV10 the top lies below the reactants or the products, so the barrier is only the rise to the higher of those."], "run_times": ["a search for a fragment's poses with the learned potential PET-MAD (87 atoms): 992 s on 16 vCPUs (Intel Xeon).", "a search for a step's saddles with the learned potential PET-MAD (87 atoms): 1,102 s on 16 vCPUs (AMD EPYC).", "rev-vdW-DF2 search for a saddle and its ends in our DFT code, with the learned potential PET-MAD choosing the steps, 2 runs (87 atoms): 365 to 712 s each on 16 vCPUs (Intel Xeon).", "rev-vdW-DF2 relaxation of a slab in our DFT code (64 atoms): 22 s on 16 vCPUs (AMD EPYC).", "rev-vdW-DF2 single point on a slab in our DFT code, with a search for lower electronic states, 3 runs (64 to 87 atoms): 15 to 615 s each on 16 vCPUs (AMD EPYC, Intel Xeon).", "r²SCAN+rVV10 single point on a slab in our DFT code, with a search for lower electronic states, 2 runs (64 to 87 atoms): 174 to 202 s each on 16 vCPUs (AMD EPYC, Intel Xeon).", "optB88-vdW single point on a slab in our DFT code, with a search for lower electronic states, 2 runs (64 to 87 atoms): 29 to 79 s each on 16 vCPUs (AMD EPYC, Intel Xeon).", "RPBE single point on a slab in our DFT code, with a search for lower electronic states, 2 runs (64 to 87 atoms): 24 to 26 s each on 16 vCPUs (AMD EPYC).", "searches for saddles and their ends with a learned potential, and not DFT (87 atoms): 26 s on one shared H100.", "rev-vdW-DF2 force constants of an adsorbate by finite differences in our DFT code, 4 runs (87 atoms): 288 to 782 s each on 16 vCPUs (AMD EPYC, Intel Xeon)."]}